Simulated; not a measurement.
{"formula": "CeB4", "space_group": "P4/mbm", "property": "relaxed structure and ground state", "method": {"name": "r²SCAN+D4", "program": "dft", "in_general": "The crystal is relaxed with density functional theory in a plane-wave PAW code, using r²SCAN+D4, with spin. That is r²SCAN, a meta-GGA functional, with the D4 correction for dispersion forces. DFT starts from a learned potential's guess (PET-MAD or PET-OMat) where that lies near the starting structure, and from the starting structure too where the guess goes far. A few collinear magnetic orders are tried wherever a moment survives, and the relaxation keeps the starting symmetry unless such an order lowers it. All this is at 0 K, for perfectly ordered crystals, without zero-point energy, spin–orbit coupling or a Hubbard U. D4 adds an attraction between pairs of atoms, whose strength goes by their elements, their numbers of neighbours and their estimated charges, and a term for triples. For many elements the pairs' strength can change abruptly with the number of neighbours, which put steps of up to 40 meV per atom in the energies of their measured crystals as we scaled the cells. Such steps turned up with Be, Na, Mg, K, Ca, Cr, Mn, Fe, Co, Ni, Rb, Sr, Tc, Ru, Pd, In, Sn, Cs, Ba, Eu, Re, Os, Tl and Pb, though seldom with some of them. Smaller ones, of up to about 7 meV per atom, also turned up with some of the other elements, most often Mo and W."}, "notes": ["r²SCAN leaves the 4f electron of trivalent Ce at the Fermi level, which can make an insulator a metal. A partly filled 4f shell has several states in r²SCAN, and a calculation can end in one that is up to 0.1 eV per atom above the lowest.", "This is the lowest state found from 12 collinear starts."], "caution": "Some of these results are doubtful; see the notes after them.", "values": {"volume_Å3_per_atom": 10.4, "density_g_per_cm3": 5.85, "formation_energy_eV_per_atom": -0.683, "band_gap_eV": 0.0, "magnetic_order": "ferromagnetic", "net_spin_moment_μB_per_formula_unit": 0.17, "largest_atomic_spin_moment_μB": 0.15}, "structure": {"cell": {"a": 7.157, "c": 4.061}, "sites": [["Ce", "4g", 0.1866, 0.6866, 0], ["B", "4e", 0, 0, 0.202], ["B", "4h", 0.4117, 0.9117, 0.5], ["B", "8j", 0.0387, 0.1758, 0.5]], "relaxed_in": "r²SCAN+D4", "starting_structure": "a measured one from the Crystallography Open Database", "before_relaxation": {"space_group": "P4/mbm", "cell": {"a": 7.203, "c": 4.101}, "sites": [["Ce", "4g", 0.1855, 0.6855, 0], ["B", "4e", 0, 0, 0.202], ["B", "4h", 0.412, 0.912, 0.5], ["B", "8j", 0.0388, 0.1745, 0.5]]}}, "measured": ["Measured at an unlisted temperature: a = 7.203 Å and c = 4.101 Å (Zeitschrift für Naturforschung B 62, 896, 2007; COD 7209492). The relaxed volume is 2.2% smaller. In the measured cell, the relaxed fractional coordinates put every atom within 0.02 Å of its measured place."], "notes_on_the_results": {"notes": ["Relaxed CeB₄: space group P4/mbm, 20 atoms in the primitive cell, 10.40 Å³ per atom, 5.85 g/cm³", "Neighbours: Ce has 18 B at 2.74 to 3.05 Å and 5 Ce (4 at 3.69 and 1 at 3.78 Å). B1 has 5 B (1 at 1.64 and 4 at 1.77 Å) and 4 Ce at 2.74 Å. B2 has 3 B (2 at 1.73 and 1 at 1.79 Å) and 6 Ce (4 at 2.91 and 2 at 3.05 Å). B3 has 5 B (1 at 1.73, 2 at 1.77 and 2 at 1.82 Å) and 4 Ce (2 at 2.77 and 2 at 2.83 Å).", "Formation energy: −0.683 eV per atom, from fcc Ce (space group Fm-3m) and α-rhombohedral B (space group R-3m).", "Magnetism: ferromagnetic, with a net moment of 0.17 μB per formula unit (μ₀M = 0.038 T). The moments within atomic spheres, whose radii are about 0.4 of each atom's shortest bond and so grow with it, are Ce 0.15 μB. DFT often gives a metal weak moments that the real one lacks, so these may not be real.", "Band gap (r²SCAN+D4): none, so it is a metal. The density of states at the Fermi level, averaged over about 0.1 eV, is 0.56 per eV per atom. Its spin polarisation is 20%, in favour of the majority spin."]}, "run_times": {"this_calculation": ["r²SCAN+D4 single point, 4 runs (20 atoms): from 15 s (160 k-points, light settings) to 64 s (160 k-points, spin-polarised, light settings) on 4 vCPUs (AMD EPYC), summing to 2.6 min.", "r²SCAN+D4 single point, 13 runs (spin-polarised): from 24 s to 2.0 min (both of those: 20 atoms, 160 k-points, light settings) on 16 vCPUs, summing to 9.9 min.", "r²SCAN+D4 relaxation, 2 runs (20 atoms, 180 k-points, spin-polarised, 6 steps): 47 to 54 s each on 16 vCPUs (AMD EPYC).", "r²SCAN+D4 single point with band energies (20 atoms, 400 k-points, bands at 128 k-points, spin-polarised): 42 s on 16 vCPUs (AMD EPYC).", "Together these used 3.4 vCPU-hours."]}}